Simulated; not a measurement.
{"formula": "C4H12ORe", "space_group": "C2/c", "property": "magnetic ground state among collinear orders", "method": {"name": "r²SCAN+rVV10", "program": "dft", "known_error": "On insulators without a U in our tests, it told rightly whether a magnet has a net moment or is an antiferromagnet in 124 of 135, missed measured ordered moments by 0.4 μB on average, and gave an order to 9 of 22 that really have none. Its competing phases and elements may have used any of our builds. Put on one zero, their energies agreed within 0.13 meV per atom in nine of ten, but about one magnetic run in fifty ended in another state."}, "notes": ["The moments are spins alone, and a site's is that within a sphere whose radius is about 0.4 of its atom's shortest bond.", "The values with spin–orbit coupling rest on a further run, with no atom moved and the spins started along c. All the others leave it out.", "Without a U, the gap in r²SCAN+rVV10 of a compound with moments on an open d shell can be several times too narrow.", "The magnetic orders were compared without spin–orbit coupling, which is strong on Re, and can change which is lowest."], "caution": "Some of these results are doubtful; see the notes after them.", "structure": {"cell": {"a": 10.712, "b": 5.43, "c": 10.634, "beta": 90.44}, "sites": [["Re", "4e", 0, 0.1058, 0.25], ["H", "8f", 0.0442, 0.2237, 0.4942], ["H", "8f", 0.1007, 0.4573, 0.3929], ["H", "8f", 0.1387, 0.4555, 0.1462], ["H", "8f", 0.1613, 0.1769, 0.0625], ["H", "8f", 0.188, 0.1825, 0.4127], ["H", "8f", 0.242, 0.2273, 0.2078], ["C", "8f", 0.0937, 0.2583, 0.4065], ["C", "8f", 0.1547, 0.2576, 0.1564], ["O", "4e", 0, 0.7937, 0.25]], "relaxed_in": "r²SCAN+rVV10", "starting_structure": "a measured one from the Crystallography Open Database"}, "values": {"magnetic_order": "antiferromagnetic", "kind_of_order_is_decided_in_this_method": true, "net_moment_μB_per_formula_unit": 0.0, "site_moments_μB": {"Re": [0.37, -0.37], "O": [0.04, -0.04]}, "with_spin_orbit": {"sizes_of_spin_moments_μB": {"Re": 0.36}}, "without_it_on_the_same_k_points": {"sizes_of_spin_moments_μB": {"Re": 0.37}}, "list_of_orders": [{"order": "the ground state's order (spins opposed in half of the Re–Re pairs at 5.43 Å and all at 6.00 Å)", "energy_meV_per_magnetic_atom": -1.9}, {"order": "spins opposed in all of the Re–Re pairs at 5.43 Å and half at 6.00 Å", "energy_meV_per_magnetic_atom": -1.7}, {"order": "spins opposed in half of the Re–Re pairs at 5.43 Å and none at 6.00 Å", "energy_meV_per_magnetic_atom": -1.3}, {"order": "spins opposed in 1/4 of the Re–Re pairs at 5.43 Å and all at 6.00 Å", "energy_meV_per_magnetic_atom": -1.1}, {"order": "parallel spins", "energy_meV_per_magnetic_atom": 0}]}, "ground_state": {"method": "r²SCAN+rVV10", "program": "dft", "energy_above_hull_meV_per_atom": 215}, "notes_on_the_results": {"notes": ["By their coarse meshes of k-points, the list's energies can be several meV off.", "Its volume ends 6% smaller than in the measured structure from which it began. The calculation leaves out thermal and zero-point expansion.", "Spins are opposed in half of the Re–Re pairs at 5.43 Å and in all at 6.00 Å. The spins form alternating (1 0 −1) layers, 3.8 Å apart.", "This is the lowest state found from ten collinear starts. The list's distances and energies, per Re, are from rougher runs with fewer k-points, on the structure relaxed from parallel spins. With the full k-points, and relaxed only where that promised a gain, this state lies 1.9 meV per Re below parallel spins. Relaxing this order promised next to no gain, so its structure is the one to which the parallel start relaxed. The list leaves out further states, from −0.9 up."]}}